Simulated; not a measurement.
{"formula": "Fe4Zn3", "space_group": "I4/mmm", "property": "electric field gradients and quadrupole couplings", "method": {"name": "r²SCAN", "program": "dft", "known_error": "In our tests on 74 crystals, none a known magnet or with a U, 83 quadrupole couplings lay typically 10% from the measured ones, but small ones can be far off, and in four salts with nearly degenerate d orbitals Fe's Mössbauer splittings were mostly 1.6 to 3 times too large."}, "notes": ["The gradients are for atoms at rest. Vzz is the tensor's principal value of largest size. A coupling is the size of eQVzz/h, for the isotope's tabulated quadrupole moment Q (Stone, IAEA, INDC(NDS)-0833, 2021). A site's number counts its element's sites in the structure's order.", "The gradients are those of the magnetic state, whose order, uneven filling of the orbitals or slight distortion can give a site a gradient or an asymmetry that the structure's symmetry forbids. Where it makes a site's atoms differ, the largest is given. An NQR line leaves out the hyperfine field of that order, which would split it.", "The remaining notes are on the crystal's structure and ground state.", "r²SCAN puts the magnetic metals Cr, Fe and Co too low in energy beside many of their compounds, so one that has been made can seem unstable, most of all where that element is among its competing phases.", "r²SCAN can give a metal moments that are too large, or that the real one lacks, and can choose the wrong order."], "caution": "Some of these results are doubtful; see the notes after them.", "values": {"sites": {"Fe1": {"Vzz_1e21_V_per_m2": 5.15, "asymmetry": 0.0}, "Fe2": {"Vzz_1e21_V_per_m2": 3.05, "asymmetry": 0.0}, "Zn1": {"Vzz_1e21_V_per_m2": -3.02, "asymmetry": 0.0, "Vzz_axis": "along c (towards a neighbouring Fe)", "isotope": "67Zn", "quadrupole_coupling_size_MHz": 8.92, "highest_NQR_line_MHz": 2.68}, "Zn2": {"Vzz_1e21_V_per_m2": -1.99, "asymmetry": 0.0, "Vzz_axis": "along c (towards a neighbouring Fe)", "isotope": "67Zn", "quadrupole_coupling_size_MHz": 5.86, "highest_NQR_line_MHz": 1.76}}}, "structure": {"cell": {"a": 2.979, "c": 19.939}, "sites": [["Fe", "4e", 0, 0, 0.1356], ["Fe", "4e", 0, 0, 0.4248], ["Zn", "2a", 0, 0, 0], ["Zn", "4e", 0, 0, 0.2893]], "relaxed_in": "r²SCAN", "starting_structure": "a calculated one from the Alexandria database"}, "ground_state": {"method": "r²SCAN", "program": "dft", "energy_above_hull_meV_per_atom": 58, "magnetic_order": "antiferromagnetic"}, "notes_on_the_results": {"notes": ["At Fe1 and Fe2, a coarser mesh of k-points may change the gradient by up to a quarter, or by 0.04 × 10²¹ V/m² where it is small."]}, "run_times": {"this_property": ["r²SCAN single point with electric field gradients, 2 runs (14 atoms, spin-polarised): 20 s (576 k-points) and 38 s (1,024 k-points) on 16 vCPUs."]}}